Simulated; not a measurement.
{"formula": "LuVO4", "space_group": "I4_1/amd", "property": "relaxed structure and ground state", "method": {"name": "BEEF-vdW", "program": "VASP 6.6.1", "in_general": "The crystal is relaxed with density functional theory in VASP, a plane-wave PAW code, using BEEF-vdW, a nonlocal van der Waals functional that was trained on molecules, solids and surfaces, with spin. DFT starts from a learned potential's guess (PET-MAD or PET-OMat) where that lies near the starting structure, and from the starting structure too where the guess goes far. A few collinear magnetic orders are tried wherever a moment survives, and the relaxation keeps the starting symmetry unless such an order lowers it. All this is at 0 K, for perfectly ordered crystals, without zero-point energy, spin–orbit coupling or a Hubbard U. VASP gives the energies, forces and stresses, and our own optimiser moves the atoms and the cell, with the stress corrected for the finite cutoff."}, "structure": {"origin_choice": 2, "cell": {"a": 7.121, "c": 6.298}, "sites": [["Lu", "4a", 0, 0.75, 0.125], ["V", "4b", 0, 0.25, 0.375], ["O", "16h", 0, 0.0638, 0.2007]], "relaxed_in": "BEEF-vdW", "starting_structure": "a measured one from the Crystallography Open Database", "before_relaxation": {"space_group": "I4_1/amd", "origin_choice": 2, "cell": {"a": 7.023, "c": 6.23}, "sites": [["Lu", "4a", 0, 0.75, 0.125], ["V", "4b", 0, 0.25, 0.375], ["O", "16h", 0, 0.0638, 0.2039]]}}, "values": {"volume_Å3_per_atom": 13.31, "density_g_per_cm3": 6.03, "formation_energy_eV_per_atom": -3.01, "band_gap_eV": 2.9, "least_direct_gap_eV": 2.9, "magnetic_order": "none"}, "measured": ["Measured at 298 K: a = 7.023 Å and c = 6.230 Å (Patwe et al., American Mineralogist, 2009; COD 9013518). The relaxed volume is 3.9% larger. In the measured cell, the relaxed fractional coordinates put every atom within 0.02 Å of its measured place."], "notes_on_the_results": {"notes": ["Relaxed LuVO₄: space group I4_1/amd, 12 atoms in the primitive cell, 13.31 Å³ per atom, 6.03 g/cm³", "Neighbours: Lu has 8 O (4 at 2.28 and 4 at 2.44 Å) [distorted LuO₈ triangular dodecahedron]. V has 4 O at 1.72 Å [VO₄ tetrahedron, angles 101 to 114°]. O has 1 V at 1.72 Å and 2 Lu at 2.28 and 2.44 Å. The shortest Lu–V distance is 3.15 Å, Lu–Lu 3.89 Å and V–V 3.89 Å.", "Formation energy: −3.010 eV per atom, from hcp Lu (space group P6_3/mmc), bcc V (space group Im-3m) and O₂ molecules.", "Magnetism: no moments survive from a start with parallel spins.", "Band gap (BEEF-vdW): 2.90 eV, direct, at Γ."]}, "run_times": {"this_calculation": ["VASP, BEEF-vdW single point, 2 runs (12 atoms): 52 s (3×3×3 k-mesh, spin-polarised, light settings) and 84 s (5×5×5 k-mesh) on 16 vCPUs (AMD EPYC).", "The learned potential PET-OMat, finite-difference Hessian to precondition DFT's relaxation (12 atoms): 13 s on 4 vCPUs (AMD EPYC).", "VASP, BEEF-vdW relaxation (12 atoms, 3×3×3 k-mesh, 4 steps): 2.2 min on 16 vCPUs (AMD EPYC).", "VASP, BEEF-vdW single point with band energies (12 atoms, 4×4×4 k-mesh, bands at 64 k-points): 3.4 min on 16 vCPUs (AMD EPYC).", "Together these used 2.1 vCPU-hours."]}}